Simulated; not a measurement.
{"formula": "ZnWO4", "space_group": "P2/c", "property": "a calculation that gave no result", "of": "the paramagnet's gap, local moments and mass enhancement, from its d electrons' repulsion", "method": {"name": "DFT+DMFT, starting from the crystal as relaxed in r²SCAN", "program": "Quantum ESPRESSO 7.5", "settings": {"double_counting": "following", "kelvin": 600, "anion_u": true}, "in_general": "Dynamical mean-field theory solves open d shells' density–density repulsion by quantum Monte Carlo, without magnetic order, spin–orbit coupling or correlations between atoms. It starts from DFT, with a fixed U lowering anions' p levels. U is from linear response (±0.5 eV), and J 70% of the atom's. Gaps are mostly within 1 eV of measurement (Fe₂O₃'s is nearly doubled), γ within about threefold. Some Mott insulators stay metallic. Its bands are r²SCAN's, or PBEsol's if that loop fails, lets a d count run away or loses a high spin. In our tests its gaps on r²SCAN's and PBEsol's bands differed by up to about 0.8 eV, either way. On r²SCAN's its γ was lower in 9 of 10 metals, typically by 15%, and so further below measurement in 8. On r²SCAN's bands over a third of the high-spin oxides of Mn, Fe and Co didn't settle, and so got no values. On PBEsol's, the fluoride MnF₂'s gap is 2 to 4 eV too narrow. Quantum ESPRESSO gives the bands and U. TRIQS gives the orbitals and lattice sums, and w2dynamics the Monte Carlo, which TRIQS repeats. Our own scripts run the loop, fit the self-energy, and derive gaps, masses and γ."}, "notes": ["Its times may leave out other runs that it had begun."], "structure": {"cell": {"a": 4.675, "b": 5.725, "c": 4.912, "beta": 90.57}, "sites": [["Zn", "2e", 0, 0.1797, 0.25], ["W", "2f", 0.5, 0.683, 0.25], ["O", "4g", 0.2438, 0.124, 0.5969], ["O", "4g", 0.2832, 0.394, 0.0635]], "relaxed_in": "r²SCAN", "starting_structure": "a measured one from the Crystallography Open Database"}, "notes_on_the_results": {"notes": ["In PBEsol without spin, the d shell of W has under 0.25 states in the nearest 1.5 eV of the filled bands or of the empty ones. That is this method's cut-off, so it finds no open shell to correlate."]}, "run_times": {"this_calculation": ["Quantum ESPRESSO, PBEsol ground state with its orbital projections (12 atoms): 19 s on 16 vCPUs (Intel Xeon)."]}}